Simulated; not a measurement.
{"formula": "Cs2CdF5", "space_group": "P4/mmm", "property": "magnetic ground state among collinear orders", "method": {"name": "r²SCAN", "program": "dft", "known_error": "On oxides and halides that come out as metals without a U in our tests, it told rightly whether a magnet has a net moment or is an antiferromagnet in 25 of 44, and gave moments to 32 of 38 that have no magnetic order. Its competing phases and elements may have used any of our builds. Put on one zero, their energies agreed within 0.13 meV per atom in nine of ten, but about one magnetic run in fifty ended in another state."}, "notes": ["The moments are spins alone, and a site's is that within a sphere whose radius is about 0.4 of its atom's shortest bond.", "A label such as F1 counts that element's sites, in the structure's order.", "Without a U, r²SCAN can turn an insulating oxide or halide with moments into a metal.", "r²SCAN can give a metal moments that are too large, or that the real one lacks, and can choose the wrong order."], "caution": "Some of these results are doubtful; see the notes after them.", "values": {"magnetic_order": "ferromagnetic", "kind_of_order_is_decided_in_this_method": false, "net_moment_μB_per_formula_unit": 1.0, "magnetisation_T": 0.063, "site_moments_μB": {"Cd": 0.22, "F1": 0.03, "F2": 0.19}, "spin_polarisation_at_fermi_level_percent": -100, "whole_band_gap_of_the_insulating_spin_eV": 5.98, "list_of_orders": [{"order": "parallel spins", "energy_meV_per_magnetic_atom": 0}, {"order": "spins opposed in none of the Cd–Cd pairs at 4.41 Å and half at 6.46 Å", "energy_meV_per_magnetic_atom": 2.1}, {"order": "spins opposed in none of the Cd–Cd pairs at 4.41 Å and all at 6.46 Å", "energy_meV_per_magnetic_atom": 3.9}, {"order": "spins opposed in all of the Cd–Cd pairs at 4.41 Å and all at 6.46 Å", "energy_meV_per_magnetic_atom": 4.5}]}, "structure": {"cell": {"a": 6.456, "c": 4.414}, "sites": [["Cs", "2e", 0, 0.5, 0.5], ["Cd", "1a", 0, 0, 0], ["F", "1b", 0, 0, 0.5], ["F", "4j", 0.228, 0.228, 0]], "relaxed_in": "r²SCAN", "starting_structure": "a calculated one from the Alexandria database"}, "ground_state": {"method": "r²SCAN", "program": "dft", "energy_above_hull_meV_per_atom": 33}, "notes_on_the_results": {"notes": ["By their coarse meshes of k-points, the list's energies can be several meV off.", "The polarisation is averaged over about 0.1 eV, and is negative since it favours the minority spin.", "The magnetic order is undecided, since the lowest states are too close to rank with confidence. One of them has opposed spins and no net moment, and the values are for another. The pairs that F bridges at over 140° are Cd–F–Cd at 4.41 Å (180°).", "This is the lowest state found from 11 collinear starts. The list's distances and energies, per Cd, are from rougher runs with fewer k-points, on the structure relaxed from parallel spins. With the two compared states relaxed and with the full k-points, the best other state (spins opposed in all of the pairs at 4.41 Å and all at 6.46 Å) lies 1.1 meV per Cd higher. The list leaves out further states, from +5.4 up.", "The Cd ions lie on a symmetry axis and, by a rough count from the net moment, may have their d level partly filled. Uniform strains that split it led to no clearly lower state, but no run started from a Jahn–Teller distortion that alternates from ion to ion. So r²SCAN could have missed a gap that needs such a distortion, or an order of the orbitals or charges.", "It is a half-metal, with its gap in the majority spin."]}}